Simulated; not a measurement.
{"material": "amorphous SiO₂/largely crystalline HfO₂ with an oxide layer of 50% La and 50% Nb", "family": "dipole layers between amorphous silica and largely crystalline hafnia", "design": {"dopant": "La", "codopant": "Nb", "share": 50}, "added_cations_1e14_per_cm2": {"La": 3.63, "Nb": 3.63}, "method": "Learned potentials made this structure. NEP89 quenched the two films, and PET-MAD relaxed them, and then, with every mass set to 25 u, melted the middle of the stack at 5000 K, held it at 3200 K for 4.5 ps, cooled it to 1400 K in 9 ps and then to 100 K, and relaxed it. r²SCAN at 500 eV (PAW, Γ point, dipole correction) then relaxed it for up to 12 steps, towards 0.12 eV/Å. Atoms tagged 0 stayed where the potentials put them, and those tagged 2 moved as one body. The undoped stacks' and crystalline oxides' values were calculated beforehand in the DFT code, with the same PAW files. A threshold shift is the vacuum step of a blank, which is the same stack with a layer of HfO₂, less this stack's.", "check_against_measurements": "This method missed its check: for six elements, differences between mean shifts were 0.32 V off, where 0.25 was allowed and predicting no change gives 0.44. That supports a large change's direction, and not its size. The other quantities are unchecked. No measured shift was compared for Nb.", "limits": "There is no silicon channel, gate metal or fixed charge, and the layer was put at the interface by hand. The potentials have no explicit long-range electrostatics. PET-MAD's energies favour large dipoles more than r²SCAN's do, so it probably exaggerates differences between layers. The slab's free faces can set its gap. The melt's height is fixed by an assumed volume for each oxide, which the added thickness mostly repeats.", "note": "This is one small glass. Its step scatters from glass to glass by 0.6 to 1.2 V, depending on the layer, so only the mean of many is a prediction. A state's shares are as the DFT code divides it among the atoms, and another division would give other shares.", "zero_of_the_shifts": "The blank only adds HfO₂ to HfO₂, which should shift nothing, yet its vacuum step lies 0.26 ± 0.05 V from that of the stack with no layer, for an unknown cause. So the zero of these shifts is unsure by about that much, and those from the blank were mostly more negative than the measured ones.", "threshold_shift_of_all_cells_V": {"mean": -0.347, "standard_error": 0.067, "cells": 127, "mean_from_the_stack_with_no_layer": -0.077}, "r2SCAN": {"vacuum_step_hafnia_less_silica_eV": -0.91, "slab_gap_eV": 3.767, "highest_filled_state_shares": {"Si": 0.0, "O": 0.95, "Hf": 0.04, "La": 0.01, "Nb": 0.0}, "lowest_empty_state_shares": {"Si": 0.0, "O": 0.31, "Hf": 0.05, "La": 0.0, "Nb": 0.63}, "threshold_shift_V": -0.869, "largest_force_left_eV_per_angstrom": 1.3, "dopants": {"La": {"effective_coordination_number": 4.64, "oxygen_bond_angstrom": 2.369, "share_of_its_oxygens_on_Si": 0.31, "share_of_its_oxygens_on_Hf": 0.44}, "Nb": {"effective_coordination_number": 4.83, "oxygen_bond_angstrom": 1.927, "share_of_its_oxygens_on_Si": 0.2, "share_of_its_oxygens_on_Hf": 0.6}}, "Si_O_Si_bridges": 44, "oxygens_on_one_Si": 8, "O_O_bonds": 0}, "structure_from_the_learned_potentials": {"cell_angstrom": [10.5, 10.5, 30.0], "elements": "Si O O Si O O O O O O O O O O Si O O O O Si O Si O Si O O O Si O O Si O Si Si O O O O O Si O O Si Si Si Si Si O O O O O O Si Si O O O Si Si Si Si O O O O O O Si Si O O O O O Hf O O Hf Hf O O O Hf Hf O Hf O Hf O O Hf O O O O O O O O O O Hf Hf O Hf O Hf Hf Hf O O Hf O O O O O O O O Hf O O O O O O Hf O O Hf O Hf Hf O Hf O Hf Hf Hf O O O La O O O O O Nb O La O Nb O O O La O O O Nb La O O O Nb", "tags": "011000001100101101111111010100100110011011101011111001101100001100000110122221121212221222111222221221211121111121112211121121211222111122212122111111111111111111111111", "positions_angstrom": [[5.218, 5.362, 8.122], [1.436, 6.357, 11.873], [7.952, 3.97, 9.341], [4.324, 3.213, 6.233], [1.137, 1.319, 6.049], [6.629, 0.207, 6.252], [0.399, 10.289, 8.203], [4.559, 6.758, 7.563], [1.753, 5.272, 9.49], [9.77, 4.413, 14.941], [2.836, 3.386, 5.592], [2.194, 7.564, 6.779], [0.969, 7.985, 9.894], [7.838, 1.337, 8.369], [1.507, 3.634, 9.336], [9.804, 5.915, 10.188], [4.456, 1.588, 6.362], [9.291, 9.393, 10.123], [5.923, 6.868, 11.788], [8.362, 1.627, 12.32], [5.164, 5.425, 9.736], [4.351, 9.882, 9.551], [2.271, 2.8, 10.473], [5.802, 2.64, 11.583], [0.028, 6.51, 5.631], [9.045, 0.218, 12.578], [10.154, 7.907, 7.784], [0.871, 6.404, 10.353], [5.563, 3.87, 5.357], [4.366, 4.037, 7.656], [8.522, 3.437, 14.634], [4.326, 9.26, 6.411], [7.028, 4.199, 6.059], [9.387, 4.694, 9.186], [10.273, 8.513, 12.442], [3.38, 8.829, 8.775], [7.637, 2.713, 6.267], [5.33, 9.145, 10.59], [3.332, 0.345, 10.365], [1.472, 2.885, 6.328], [3.796, 5.446, 12.164], [7.555, 8.755, 11.988], [5.966, 8.487, 11.96], [0.607, 7.782, 6.461], [2.463, 5.807, 13.053], [0.201, 0.11, 6.582], [9.058, 9.28, 11.779], [6.018, 4.206, 11.887], [8.986, 2.775, 13.23], [5.329, 4.742, 19.087], [5.17, 9.012, 13.242], [1.792, 2.91, 7.919], [9.182, 0.542, 6.27], [5.201, 5.522, 11.363], [7.661, 2.384, 9.559], [9.522, 5.233, 7.68], [6.108, 2.309, 10.041], [2.144, 1.015, 12.589], [10.381, 8.952, 9.016], [7.81, 1.194, 6.767], [5.103, 0.162, 6.804], [3.623, 8.076, 7.35], [10.41, 3.482, 9.505], [6.725, 1.729, 12.57], [5.194, 0.178, 8.411], [0.514, 9.245, 5.747], [6.644, 5.122, 7.354], [0.252, 3.848, 5.855], [9.777, 5.136, 6.093], [2.904, 1.584, 11.328], [2.039, 4.484, 13.857], [8.309, 4.967, 5.371], [5.492, 9.976, 18.972], [5.477, 8.509, 22.818], [5.478, 5.79, 22.634], [1.98, 7.044, 24.215], [1.979, 5.791, 22.634], [4.61, 4.468, 15.83], [8.991, 6.044, 20.53], [5.475, 1.789, 24.207], [7.262, 9.889, 20.901], [3.725, 0.496, 24.572], [3.713, 9.907, 20.904], [7.226, 9.627, 23.104], [0.227, 4.382, 23.121], [1.974, 3.264, 22.825], [2.003, 7.778, 16.119], [7.224, 2.936, 24.641], [8.974, 1.789, 24.21], [8.977, 3.267, 22.828], [9.023, 10.015, 18.876], [3.745, 3.41, 19.439], [7.238, 1.95, 20.716], [7.226, 8.191, 24.637], [1.97, 0.54, 22.62], [8.981, 5.795, 22.64], [8.974, 0.542, 22.621], [1.979, 8.511, 22.817], [0.228, 7.198, 20.674], [0.224, 2.936, 24.643], [5.475, 0.538, 22.62], [4.22, 0.795, 15.574], [3.727, 4.379, 23.114], [1.976, 0.782, 20.482], [0.317, 4.7, 21.001], [5.502, 6.116, 20.524], [3.728, 8.192, 24.636], [2.013, 6.078, 20.55], [7.116, 3.525, 19.22], [0.356, 3.522, 19.236], [1.592, 5.806, 16.357], [3.705, 4.668, 21.039], [5.478, 7.043, 24.216], [2.062, 4.683, 19.078], [0.505, 8.495, 17.278], [2.001, 9.99, 18.949], [7.224, 0.494, 24.576], [3.73, 5.747, 24.588], [3.774, 7.202, 20.722], [3.559, 8.607, 17.042], [3.715, 1.938, 20.836], [3.728, 9.627, 23.1], [7.173, 4.696, 20.947], [7.267, 7.223, 20.724], [7.228, 5.748, 24.594], [10.298, 0.566, 16.504], [8.978, 8.514, 22.826], [0.223, 9.86, 20.853], [8.924, 0.806, 20.464], [5.477, 3.263, 22.822], [0.235, 5.748, 24.597], [1.974, 1.789, 24.208], [2.127, 2.152, 18.861], [5.475, 0.841, 20.472], [7.23, 8.669, 19.259], [1.802, 9.405, 14.996], [0.229, 9.629, 23.102], [0.222, 0.494, 24.577], [8.98, 7.046, 24.222], [3.796, 8.63, 19.215], [7.226, 4.381, 23.119], [0.191, 3.508, 17.254], [3.725, 2.937, 24.637], [0.232, 8.192, 24.636], [5.466, 9.3, 15.575], [9.015, 7.524, 18.956], [4.283, 2.26, 11.952], [8.19, 2.224, 15.679], [2.594, 7.08, 14.066], [9.04, 4.529, 19.23], [0.984, 4.201, 15.732], [7.2, 4.422, 17.351], [3.981, 2.709, 14.449], [1.98, 7.5, 19.036], [0.23, 8.543, 19.162], [7.417, 10.004, 16.718], [5.555, 7.502, 18.917], [8.6, 1.908, 10.761], [1.899, 9.125, 12.787], [7.198, 4.367, 14.496], [8.567, 2.007, 18.604], [6.226, 7.026, 15.901], [8.634, 0.885, 17.009], [2.142, 0.558, 16.751], [2.125, 2.676, 15.718], [5.412, 2.26, 18.944], [0.145, 1.919, 20.494], [6.275, 5.203, 15.98]]}, "structure_after_r2SCAN": {"cell_angstrom": [10.5, 10.5, 30.0], "elements": "Si O O Si O O O O O O O O O O Si O O O O Si O Si O Si O O O Si O O Si O Si Si O O O O O Si O O Si Si Si Si Si O O O O O O Si Si O O O Si Si Si Si O O O O O O Si Si O O O O O Hf O O Hf Hf O O O Hf Hf O Hf O Hf O O Hf O O O O O O O O O O Hf Hf O Hf O Hf Hf Hf O O Hf O O O O O O O O Hf O O O O O O Hf O O Hf O Hf Hf O Hf O Hf Hf Hf O O O La O O O O O Nb O La O Nb O O O La O O O Nb La O O O Nb", "tags": "011000001100101101111111010100100110011011101011111001101100001100000110122221121212221222111222221221211121111121112211121121211222111122212122111111111111111111111111", "positions_angstrom": [[5.218, 5.362, 8.122], [1.29, 6.357, 11.869], [7.884, 3.933, 9.327], [4.324, 3.213, 6.233], [1.137, 1.319, 6.049], [6.629, 0.207, 6.252], [0.399, 10.289, 8.203], [4.559, 6.758, 7.563], [1.67, 5.251, 9.488], [9.771, 4.126, 15.012], [2.836, 3.386, 5.592], [2.194, 7.564, 6.779], [0.937, 7.963, 9.895], [7.838, 1.337, 8.369], [1.439, 3.612, 9.329], [9.718, 5.898, 10.172], [4.456, 1.588, 6.362], [9.279, 9.413, 10.089], [5.662, 6.818, 11.869], [8.118, 1.532, 12.356], [5.231, 5.415, 9.716], [4.354, 9.888, 9.555], [2.165, 2.765, 10.467], [5.606, 2.595, 11.566], [0.028, 6.51, 5.631], [8.565, 0.021, 12.558], [10.154, 7.907, 7.784], [0.781, 6.378, 10.333], [5.563, 3.87, 5.357], [4.366, 4.037, 7.656], [8.436, 3.22, 14.808], [4.326, 9.26, 6.411], [7.028, 4.199, 6.059], [9.317, 4.667, 9.171], [10.236, 8.571, 12.444], [3.38, 8.829, 8.775], [7.637, 2.713, 6.267], [5.301, 9.12, 10.614], [3.362, 0.37, 10.345], [1.472, 2.885, 6.328], [3.596, 5.334, 11.862], [7.596, 8.324, 11.69], [6.018, 8.385, 11.91], [0.607, 7.782, 6.461], [2.417, 5.722, 12.91], [0.201, 0.11, 6.582], [8.967, 9.169, 11.71], [5.865, 4.152, 11.93], [8.788, 2.572, 13.347], [6.069, 4.913, 18.768], [5.547, 9.016, 13.292], [1.792, 2.91, 7.919], [9.182, 0.542, 6.27], [5.093, 5.463, 11.325], [7.574, 2.353, 9.584], [9.522, 5.233, 7.68], [5.997, 2.289, 10.035], [1.864, 0.822, 12.382], [10.381, 8.952, 9.016], [7.81, 1.194, 6.767], [5.103, 0.162, 6.804], [3.623, 8.076, 7.35], [10.339, 3.45, 9.465], [6.493, 1.695, 12.582], [5.194, 0.178, 8.411], [0.514, 9.245, 5.747], [6.644, 5.122, 7.354], [0.252, 3.848, 5.855], [9.777, 5.136, 6.093], [2.768, 1.54, 11.319], [1.967, 4.412, 13.684], [8.309, 4.967, 5.371], [6.065, 10.076, 18.811], [6.159, 8.607, 22.63], [6.16, 5.888, 22.445], [2.662, 7.142, 24.027], [2.661, 5.889, 22.445], [4.838, 4.188, 16.594], [9.643, 6.135, 20.36], [6.157, 1.887, 24.018], [7.946, 9.98, 20.657], [4.407, 0.594, 24.383], [4.358, 10.013, 20.745], [7.908, 9.724, 22.915], [0.909, 4.48, 22.933], [2.656, 3.362, 22.636], [2.426, 7.687, 16.021], [7.905, 3.034, 24.453], [9.656, 1.887, 24.021], [9.658, 3.365, 22.64], [9.848, 10.134, 18.694], [4.442, 3.527, 19.1], [7.914, 2.042, 20.63], [7.908, 8.288, 24.449], [2.652, 0.638, 22.432], [9.663, 5.893, 22.451], [9.655, 0.64, 22.432], [2.661, 8.609, 22.629], [0.887, 7.278, 20.551], [0.906, 3.033, 24.454], [6.157, 0.636, 22.431], [4.614, 0.766, 15.572], [4.408, 4.477, 22.925], [2.686, 0.905, 20.3], [1.03, 4.782, 20.835], [6.151, 6.2, 20.329], [4.41, 8.29, 24.448], [2.68, 6.14, 20.361], [7.855, 3.571, 19.11], [1.09, 3.585, 19.082], [1.606, 5.771, 16.137], [4.44, 4.746, 20.781], [6.16, 7.14, 24.028], [2.726, 4.8, 18.852], [1.097, 8.642, 17.154], [2.652, 10.076, 18.792], [7.905, 0.592, 24.388], [4.412, 5.845, 24.4], [4.414, 7.301, 20.521], [4.06, 8.523, 16.89], [4.404, 2.065, 20.576], [4.41, 9.725, 22.911], [7.815, 4.784, 20.78], [7.906, 7.281, 20.519], [7.91, 5.846, 24.405], [10.565, 0.574, 16.011], [9.66, 8.611, 22.637], [0.903, 9.925, 20.693], [9.595, 0.906, 20.308], [6.159, 3.361, 22.634], [0.917, 5.846, 24.408], [2.655, 1.887, 24.02], [2.782, 2.263, 18.677], [6.138, 0.952, 20.294], [7.829, 8.744, 19.039], [2.257, 9.298, 14.892], [0.91, 9.727, 22.913], [0.904, 0.592, 24.388], [9.662, 7.144, 24.034], [4.401, 8.729, 19.035], [7.908, 4.479, 22.93], [0.675, 3.324, 17.173], [4.406, 3.034, 24.449], [0.914, 8.29, 24.447], [5.908, 9.235, 15.597], [9.678, 7.632, 18.823], [4.099, 2.235, 12.027], [8.171, 1.949, 15.809], [2.783, 6.939, 13.916], [9.741, 4.592, 19.121], [1.115, 4.097, 15.543], [7.981, 4.327, 17.23], [4.556, 2.748, 14.688], [2.568, 7.556, 18.848], [0.882, 8.63, 19.076], [7.964, 9.671, 16.9], [6.18, 7.602, 18.722], [8.467, 1.904, 10.832], [1.914, 9.006, 12.683], [6.991, 4.055, 14.783], [9.138, 1.978, 18.475], [6.364, 6.807, 15.94], [9.092, 0.711, 16.978], [2.403, 0.526, 16.541], [2.458, 2.66, 15.489], [6.15, 2.372, 18.773], [0.828, 1.994, 20.336], [6.474, 5.055, 16.41]]}, "run_times": ["melt and quench of 2 cells with the learned potential PET-MAD, 64 runs (168 atoms): 2,417 to 5,120 s each on 4 vCPUs (AMD EPYC, Intel Xeon).", "r²SCAN relaxation, 127 runs (168 atoms): 125 to 1,059 s each on 16 vCPUs (AMD EPYC, Intel Xeon).", "HSE06 single point, 4 runs (168 atoms): 414 to 1,059 s each on 16 vCPUs (AMD EPYC, Intel Xeon)."]}